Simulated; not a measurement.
{"formula": "Ce7Ni3", "space_group": "P6_3mc", "property": "the elastic constants, and the bulk, shear and Young's moduli", "method": {"name": "small strains, starting from the crystal as relaxed in AM05", "program": "VASP 6.6.1", "run_in": "AM05", "as_run": ["VASP strained the relaxed crystal, in AM05."], "in_general": "The cell is strained slightly along each independent direction, its atoms are relaxed, and the elastic constants are read from the stresses, in the ground state's own method and magnetic order. The moduli are Hill's means for a dense polycrystal at 0 K. They say how a perfect crystal gives at first, and nothing of when it yields or breaks. Our DFT code, VASP or ABINIT gives the forces and stresses, and our own scripts fit the constants to them. Outside our DFT code they also relax the atoms, and they correct VASP's stress for its cutoff."}, "notes": ["VASP strained the relaxed crystal, in AM05."], "values": {"bulk_modulus_in_GPa": null, "shear_modulus_in_GPa": null, "Young's_modulus_in_GPa": null}, "structure": {"cell": {"a": 9.305, "c": 5.869}, "sites": [["Ce", "2b", "1/3", "2/3", 0], ["Ce", "6c", 0.1307, 0.8693, 0.18], ["Ce", "6c", 0.4591, 0.5409, 0.4447], ["Ni", "6c", 0.1871, 0.8129, 0.7201]], "relaxed_in": "AM05", "starting_structure": "a measured one from the Crystallography Open Database"}, "notes_on_the_results": {"notes": ["Stiffness: no result. A strained cell's calculation didn't finish."]}, "run_times": {"this_calculation": ["The learned potential PET-OMat, finite-difference Hessian to precondition DFT's relaxation, 3 runs (20 atoms): 14 to 18 s each on 4 vCPUs (AMD EPYC), summing to 47 s.", "VASP, AM05 relaxation in a fixed cell for the elastic constants, 2 runs (20 atoms, 490 k-points, 3 steps): 29 to 40 min each on 32 vCPUs.", "VASP, AM05 relaxation in a fixed cell for the elastic constants, unfinished (20 atoms, 490 k-points): 5.0 h on 32 vCPUs (Intel Xeon).", "Together these used 197 vCPU-hours."]}}